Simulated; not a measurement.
{"kind": "the pinning of a ferroelectric domain wall by a point defect", "material": "AlN", "phase": "wurtzite (P6₃mc), whose non-polar parent has flat hexagonal layers. That phase is assumed, and needn't be the stable one, nor switch in practice", "condition": "on its own relaxed lattice", "wall": "180° wall on (21-30), an IDB* with a kink every 2½ cells, whose step moves those kinks", "defect": "B in place of Al, neutral", "site": "at (0.333, 0.667, 0) of the non-polar parent's cell", "method": "Plane-wave PAW DFT at 0 K, with no applied field and no zero-point energy, in our DFT code, whose builds are named with the runs below. The main method is r²SCAN+rVV10, on whose forces the structures were relaxed. The periodic cell has 216 sites and two walls, and is 27 Å long. Its vectors are held at the clean cell's, midway through a step. The defect repeats every 8.2 Å along the wall, one to 82 Å², and every energy is for that area. One wall was put at 8 places, 1.0 Å apart. At each, the defect began on its own site, wherever the switching had carried that, and its diffusion wasn't searched. Deep in a domain the defect lies 8.5 Å or more from either wall. Each time DFT relaxed it, the learned potential PET-MAD then relaxed 11 shaken copies, and DFT tried the lowest other forms that it found, and those from the wall's other places, if any. A wall's stated distance leaves out any slide or lean of under a fifth of a step. At its lowest place, the host's moves and any empty site count from a clean cell whose wall lies only about there, which can shift them by 0.1 Å or more. A climbing elastic band joins each place to the next. It began on the clean wall's path, and on another too where PET-MAD found a lower one from other orders of the moving rows. The values in r²SCAN, PBEsol, LDA and HSE06 are single points on the main method's structures, stretched to each one's own lattice, which tend to agree better than separate relaxations would. Our DFT code's energies are on a shifted 2×2×1 k-mesh, at a cutoff of 540 eV (510 in HSE06). Its search for lower electronic states was on for each of those points, which were closed shells, without spin.", "numerical_checks": "For 55 cases in AlN, GaN and ZnO, a cell of 1.5 or 2 times the area, with longer columns, changed 54 bindings by 0.012 eV on average (7% of their mean size, and 0.15 eV at most, though some under 0.04 eV rose by half or more), and one by 0.22 eV, or 46% (GaN's N vacancy with a charge of +3, which took another form in the wider cell). But the barrier through the defect, less the clean wall's, fell in 46 of the 47 that have one, on average by about 100% of its mean size, and in nine enough to change its sign. For three defects in PbTiO₃, at 2.25 times the area, those two changes were 27% and 87%. For six at HfO₂'s Pbca wall, at twice the area, they were 7% and 104%, and for a charged vacancy the second changed sign. At another of HfO₂'s (010) walls three bindings fell by 8 to 38%, most for a charged vacancy that had held the wall partway through a step. So barriers, and such bindings, hold only for the cell that is named. Other walls of fluorites, and the niobates, hadn't been compared so. In 16 cases VASP's bindings on the same structures differed by 4% on average. Three times as many shaken copies changed none of 15 defects in AlN, HfO₂ and PbTiO₃ by over 1 meV, but shakes can miss a lower form altogether. Only fluorites can have had such starts, and the method says if they did. ", "series": ["The 180° wall on (21-30), an IDB* with a kink every 2½ cells, whose step moves those kinks, in AlN, on its own relaxed lattice, with a defect at (0.333, 0.667, 0) of the non-polar parent's cell, in a supercell of 216 sites, changing the defect", "The 180° wall on (21-30), an IDB* with a kink every 2½ cells, whose step moves those kinks, in AlN, with B in place of Al, neutral, at (0.333, 0.667, 0) of the non-polar parent's cell, changing the biaxial strain", "The 180° wall on (21-30), an IDB* with a kink every 2½ cells, whose step moves those kinks, in AlN, with B in place of Al, neutral, at (0.333, 0.667, 0) of the non-polar parent's cell, changing the cell's width"], "lab_check": "No measured barrier or binding energy was found, nor any directly measured wall energy, so those are unchecked. The main method met five of six marks on walls' structure and gap, which were set beforehand. At GaN's (10-10) wall one domain's Ga layers lie 7.5 pm along c from the other's N layers, against a measured 8 ± 1 (7% less), and the wall expands by 4.7 pm, against 0 ± 4, which is the miss (1.7% of the planes' spacing; Labat et al., doi:10.1021/acsnano.5b03857). That plane is lower than (11-20), as is seen. The gap there is unchanged within 0.4%, where luminescence suggests a fall of 0.55% (arXiv:1607.04036). That met its mark only barely, so small changes of a gap shouldn't be trusted. In GaN with 31% Sc, the steps between facing columns are 2% larger for the metals, and 15% smaller for N, than those imaged in a film that its authors modelled at that share (arXiv:2312.08645).", "frame": "The wall lies in the xy plane, with the domain A above it and B below, and a step moves it upwards, so that B grows. From the non-polar parent, A's cations are shifted against its anions towards +x, and B's towards −x, and at a 90° wall both towards +z as well. A row is a line of atoms along x.", "meanings": "The binding energy is how far the lowest of the wall's places lies below the defect deep in the domain that it prefers. It's about zero or negative for a defect that repels the wall. The highest climb is the largest rise from any place to a later one as the wall passes, where steps beyond those calculated are taken to have the clean barrier.", "binding_energy_eV": {"r²SCAN+rVV10": 0.217, "r²SCAN": 0.223, "PBEsol": 0.199, "LDA": 0.197, "HSE06": 0.223}, "energy_deep_in_B_less_that_deep_in_A_eV": {"r²SCAN+rVV10": 0.0, "r²SCAN": 0.0, "PBEsol": 0.0, "LDA": 0.001, "HSE06": 0.0}, "clean_wall's_barrier_eV": {"r²SCAN+rVV10": 1.025, "r²SCAN": 1.027, "PBEsol": 0.94, "LDA": 0.976, "HSE06": 1.011}, "barrier_of_the_step_through_the_defect_upwards_and_downwards_eV": {"r²SCAN+rVV10": [0.712, 0.716], "r²SCAN": [0.707, 0.711], "PBEsol": [0.728, 0.732], "LDA": [0.768, 0.773], "HSE06": [0.742, 0.746]}, "highest_climb_to_pass_the_defect_upwards_and_downwards_eV": {"r²SCAN+rVV10": [1.242, 1.242], "r²SCAN": [1.251, 1.251], "PBEsol": [1.139, 1.139], "LDA": [1.174, 1.173], "HSE06": [1.235, 1.234]}, "agreement": "The methods agree on the sign of the defect's binding energy to the wall, and span 12% of the largest value. The methods agree on the sign of the barrier of the step through the defect, as the mean of its two directions, less the clean wall's, and span 35% of the largest value. The methods agree on the sign of the highest climb to pass the defect, in the harder direction, less the clean wall's barrier, and span 12% of the largest value.", "as_the_wall_passes": {"states": ["defect deep in A", "wall 3.4 Å below the defect", "top of band 1", "wall 2.4 Å below the defect", "top of band 2", "wall 1.4 Å below the defect", "top of band 3", "wall 0.3 Å below the defect", "top of band 4", "wall 0.7 Å above the defect", "top of band 5", "wall 1.7 Å above the defect", "top of band 6", "wall 2.7 Å above the defect", "top of band 7", "wall 3.7 Å above the defect", "defect deep in B"], "energies_eV": {"r²SCAN+rVV10": [0.0, 0.015, 0.985, -0.049, 0.832, -0.172, 0.798, -0.213, 0.499, -0.217, 0.795, -0.108, 0.888, -0.056, 0.971, 0.011, 0.0], "r²SCAN": [0.0, 0.016, 0.988, -0.047, 0.831, -0.178, 0.793, -0.219, 0.488, -0.223, 0.792, -0.106, 0.892, -0.055, 0.975, 0.011, 0.0], "PBEsol": [0.0, 0.013, 0.895, -0.053, 0.763, -0.152, 0.732, -0.195, 0.533, -0.199, 0.724, -0.115, 0.8, -0.06, 0.882, 0.01, 0.0], "LDA": [0.0, 0.013, 0.93, -0.053, 0.798, -0.149, 0.77, -0.192, 0.576, -0.197, 0.759, -0.117, 0.834, -0.061, 0.918, 0.01, 0.001], "HSE06": [0.0, 0.015, 0.97, -0.05, 0.819, -0.175, 0.778, -0.219, 0.523, -0.223, 0.778, -0.114, 0.87, -0.058, 0.955, 0.011, 0.0]}}, "in_r²SCAN+rVV10": {"clean_wall_energy_mJ_per_m2": 292, "single_domain": {"lattice_Å": {"a": 3.104, "c": 4.973}, "change_of_polarisation_as_the_wall_passes_by_Berry_phases_µC_per_cm2": 269.7}, "deep_in_A": {"B in place of Al": {"distances_to_the_nearest_counter_ions_Å": [1.66, 1.67, 1.67, 1.68, 3.15], "Bader_charge": 2.18}, "furthest_move_of_a_host_atom": "N, by 0.22 Å"}, "deep_in_B": {"B in place of Al": {"distances_to_the_nearest_counter_ions_Å": [1.66, 1.67, 1.68, 1.69, 3.15], "Bader_charge": 2.18}, "furthest_move_of_a_host_atom": "N, by 0.22 Å"}, "at_the_lowest_of_the_wall's_places": {"B in place of Al": {"distances_to_the_nearest_counter_ions_Å": [1.64, 1.64, 1.67, 1.69, 3.19], "Bader_charge": 2.2}, "furthest_move_of_a_host_atom": "N, by 0.24 Å"}}, "from_the_last_filled_level_to_the_first_empty_one_on_the_k-mesh_deep_in_A_deep_in_B_and_at_the_lowest_place_eV": {"r²SCAN+rVV10": [5.56, 5.56, 5.53], "HSE06": [6.32, 6.32, 6.29], "with_the_walls_and_no_defect": {"r²SCAN+rVV10": 5.59, "HSE06": 6.35}}, "structure_in_r²SCAN+rVV10": {"about": "The atoms within 3.9 Å of the defect at the lowest of the wall's places, in Å from it.", "atoms": ["B 0.000 0.000 0.000", "N 0.573 1.505 0.313", "N -1.642 0.022 -0.037", "N 0.585 -0.568 -1.453", "N 0.225 -1.091 1.271", "Al -1.674 -1.194 1.390", "Al -2.339 1.713 0.336", "Al -2.372 -0.614 -1.654", "Al 0.065 0.552 -2.947", "Al 0.065 2.842 -0.970", "Al 2.515 1.647 0.328", "Al 2.505 -0.621 -1.594", "Al 0.064 -2.368 -1.929", "Al 0.703 2.299 2.077", "Al 0.758 -2.897 1.063", "Al 0.773 -0.580 3.027", "N 3.185 -0.025 0.015", "N -1.812 2.905 -0.995", "N -1.825 0.559 -3.016", "N 0.664 2.308 -2.669", "N -1.818 -2.375 -1.997", "N 0.169 1.150 3.439", "N 0.655 -3.613 -0.662", "Al 3.255 -1.234 1.432", "N -2.286 -2.929 1.080", "N -2.295 -0.600 3.071", "N -2.272 2.341 2.110"]}, "run_times": ["r²SCAN+rVV10 relaxation of the unit cell in our DFT code, with starts or steps proposed by the learned potential PET-MAD, and its Berry phases (4 atoms): 26 s on 8 vCPUs (AMD EPYC).", "r²SCAN+rVV10 relaxations and elastic bands of a clean wall in our DFT code, with starts or steps proposed by the learned potential PET-MAD (108 atoms): 710 s on 8 vCPUs (AMD EPYC).", "r²SCAN+rVV10 single points in our DFT code, with a search for lower electronic states, 3 runs (108 to 216 atoms): 142 to 1,208 s each on 8 vCPUs (AMD EPYC).", "r²SCAN+rVV10 relaxations and elastic bands of the clean wall in the defect's cell, in our DFT code, with starts or steps proposed by the learned potential PET-MAD (216 atoms): 2,170 s on 16 vCPUs (AMD EPYC).", "r²SCAN+rVV10 relaxations of the defect with the wall at one place, in our DFT code, with starts or steps proposed by the learned potential PET-MAD, 10 runs (216 atoms): 121 to 217 s each on 8 vCPUs (AMD EPYC).", "r²SCAN+rVV10 relaxations in our DFT code, where the defect's forms at the wall's places differed, from each other's: 7 s on 8 vCPUs (AMD EPYC).", "r²SCAN+rVV10 elastic bands of one step of the wall, in our DFT code, with starts or steps proposed by the learned potential PET-MAD, 7 runs (216 atoms): 811 to 1,693 s each on 8 vCPUs (AMD EPYC).", "r²SCAN relaxation of the unit cell in our DFT code, with starts or steps proposed by the learned potential PET-MAD, and its Berry phases (4 atoms): 22 s on 8 vCPUs (AMD EPYC).", "r²SCAN single points in our DFT code, with a search for lower electronic states, 2 runs (216 atoms): 356 to 577 s each on 8 vCPUs (AMD EPYC).", "PBEsol relaxation of the unit cell in our DFT code, with starts or steps proposed by the learned potential PET-MAD, and its Berry phases (4 atoms): 20 s on 8 vCPUs (AMD EPYC).", "PBEsol single points in our DFT code, with a search for lower electronic states, 2 runs (216 atoms): 223 to 551 s each on 8 vCPUs (AMD EPYC).", "LDA relaxation of the unit cell in our DFT code, with starts or steps proposed by the learned potential PET-MAD, and its Berry phases (4 atoms): 17 s on 8 vCPUs (AMD EPYC).", "LDA single points in our DFT code, with a search for lower electronic states, 2 runs (216 atoms): 212 to 440 s each on 8 vCPUs (AMD EPYC).", "HSE06 relaxation of the unit cell in our DFT code, with starts or steps proposed by the learned potential PET-MAD (4 atoms): 19 s on 8 vCPUs (AMD EPYC).", "HSE06 single points in our DFT code, with a search for lower electronic states, 2 runs (216 atoms): 95 to 180 s each on one H200."]}